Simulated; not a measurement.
{"formula": "Y5As4P", "space_group": "I4/m", "property": "band gap", "method": {"name": "HSE06, without phonons or spin–orbit coupling", "program": "dft", "known_error": "In our tests HSE06 closed several narrow gaps, of up to 0.3 eV, and an optical one of 0.75 eV. A zero can also be false where the real crystal has a lower symmetry."}, "structure": {"cell": {"a": 9.164, "c": 5.798}, "sites": [["Y", "2a", 0, 0, 0], ["Y", "8h", 0.2037, 0.4013, 0], ["As", "8h", 0.0991, 0.7, 0], ["P", "2b", 0, 0, 0.5]], "relaxed_in": "r²SCAN", "starting_structure": "a calculated one from the Alexandria database"}, "values": {"band_gap_eV": 0.0}, "ground_state": {"method": "r²SCAN", "program": "dft", "energy_above_hull_meV_per_atom": 3, "band_gap_eV": 0.0, "magnetic_order": "none"}, "notes_on_the_results": {"notes": ["The valence and conduction bands overlap, by at least 0.48 eV."]}, "run_times": {"this_property": ["HSE06 single point with band energies (10 atoms, 81 k-points, bands at 4 k-points): 1.9 min on 16 vCPUs (AMD EPYC)."]}}